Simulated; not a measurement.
{"formula": "VPdAsO", "space_group": "P4/nmm", "property": "magnetocrystalline anisotropy and orbital moments", "method": {"name": "r²SCAN with spin–orbit coupling, in the projected form, by second variation, summed by tetrahedra", "program": "dft", "known_error": "On 20 ferromagnetic metals in our tests, given their measured structures and orders, it had the measured easy direction for 16 and the anisotropy constant within a factor of two for 10, but another order can reverse its sign. r²SCAN has no unique form for spins that can tilt. On 60 random magnets with small cells, in the DFT code but with smearing, older PAW data and coarser k-meshes, the spin–orbit part in its multicollinear form, which we trust less, differed from the projected form's by a median of 21%, and had the other sign for 6. In the projected form, second variation came within 10% of self-consistent runs for 56 of the 58 of those that had both."}, "notes": ["The anisotropy is for 0 K, and includes the dipolar energy. We haven't tested the orbital moments against measurements.", "The remaining notes are on the crystal's structure and ground state.", "r²SCAN can give a metal moments that are too large, or that the real one lacks, and can choose the wrong order."], "caution": "Some of these results are doubtful; see the notes after them.", "structure": {"origin_choice": 2, "cell": {"a": 3.637, "c": 9.072}, "sites": [["V", "2c", 0.25, 0.25, 0.4008], ["Pd", "2a", 0.75, 0.25, 0], ["As", "2c", 0.25, 0.25, 0.8028], ["O", "2b", 0.75, 0.25, 0.5]], "relaxed_in": "r²SCAN", "starting_structure": "a calculated one from the Open Quantum Materials Database"}, "values": {"anisotropy_constant_MJ_per_m3": 0.008, "anisotropy_energy_meV_per_magnetic_atom": 0.003, "easy_axis": "c", "direction_is_clear_of_the_k_point_error": false, "orbital_moments_μB": {"spins along c": {"V": -0.029, "As": 0.003}, "spins along a": {"V": -0.032, "As": -0.002}}}, "ground_state": {"method": "r²SCAN", "program": "dft", "energy_above_hull_meV_per_atom": 412, "magnetic_order": "antiferromagnetic"}, "notes_on_the_results": {"notes": ["In the calculated order, spins are parallel out to 7.27 Å, and opposed in all of the V–V pairs at 7.71 Å and in none at 7.92 Å. The real crystal's pattern can be another.", "Spin–orbit coupling is added to the collinear state by second variation. In r²SCAN the spin moments within atomic spheres are V ±1.74, O ±0.06 μB.", "The easy axis comes out as c. Spins at right angles to it, along a, cost 0.0030 meV per magnetic atom more, so K = 0.008 MJ/m³, to within about 0.042 from the k-points and how they are summed. K is too near its error, so which direction is easier isn't settled.", "In meV per magnetic atom, the energy along a less that along c is made of +0.026 from spin–orbit coupling in second variation with smearing, +0.031 from removing the smearing and −0.054 from the dipolar fields between the atoms (without a sample's shape). Half the change in each element's spin–orbit energy is V +0.062, Pd +0.034, As −0.078, O +0.003. That splits what two elements cause together equally between them, and would add up to the first part if second order were exact. The shares leave out what removing the smearing adds, so they are at best a rough guide to which element causes the anisotropy.", "Orbital moments are means over a site's atoms, projected on orthogonalised (Löwdin) atomic orbitals, in second variation, and positive where parallel to the atom's spin.", "The elements' parts nearly cancel, so second variation may be far off a self-consistent result.", "The dipolar part is summed over the spin density of the run without spin–orbit coupling. It leaves out each atom's field on itself, taking an atom to be all the points that lie nearest to it. With touching spheres as the atoms, it would be −0.045 meV per magnetic atom, in place of −0.054.", "In its projected form, r²SCAN sees the spin density only along the direction that is being tested, so a tilt of the spins away from that direction has no exchange field.", "The finest k-mesh has 1,296 points. The directions' energies are summed on it by tetrahedra, which have no smearing but converge more slowly with the k-mesh. The density, the spin and orbital moments and the elements' shares have a Gaussian smearing of 0.1 eV. The PAW data and the cutoff, of 594 eV, are the defaults of the DFT code."]}, "run_times": {"this_property": ["r²SCAN single point (16 atoms, 162 k-points, spin-polarised): 41 s on 4 vCPUs (Intel Xeon).", "NumPy and SciPy, dipolar sum over the spin density: 12 s on 4 vCPUs (Intel Xeon).", "r²SCAN single point with force-theorem magnetic anisotropy, continued from the converged state, 2 runs (16 atoms, 162 k-points, spin-polarised): 2.1 min and 6.0 min (1,296-point k-mesh for the non-self-consistent bands) on 4 vCPUs (Intel Xeon).", "Together these used 36 vCPU-minutes."]}}